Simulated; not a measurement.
{"material": "amorphous HfSiO₄", "defect": "Ni in place of Si", "method": "These results are calculated by density functional theory, in the hybrid HSE06 unless a key names another functional. The film is modelled by 6 periodic cells, with no surface, which were chosen from 8 for a low energy, a wide gap and few dangling bonds. First the learned potential PET-MAD-S 1.6 quenched them from the melt at about 70 K/ps, with springs to keep hot anions from pairing. r²SCAN then aged each by keeping whichever of over 100 local disturbances lowered it, and r²SCAN+rVV10 relaxed it to zero stress. Plain r²SCAN then relaxed its atoms once more. Each site is a random Si atom of a cell. The film only relaxes about the defect, and isn't melted or annealed with it, so an impurity that was there during growth may be bonded otherwise. Our plane-wave PAW DFT code relaxed each charge at fixed volume and spin, first in r²SCAN (500 eV) from distorted starts and from the neighbouring charges' structures, and then in HSE06 (450 eV) from the best of those, at Γ. Spin–orbit coupling and zero-point motion are left out. Charged cells have Kumagai and Oba's correction, and vertical levels that of Gake et al., both in our own code, with the film's dielectric constants from perturbation theory in r²SCAN, at Γ in one to three of its cells.", "known_error": "In our tests, mostly on vacancies, H and main-group guests in oxides and nitrides, a site's thermodynamic level in HSE06 moved by 0.05 eV in VASP at the same structures (root mean square), by 0.2 in a cell four times as large, and by 0.2 with 60% more starts, which moved a mean of six sites by 0.1. Most hardly moved, and a few by 1 eV or more. Those starts moved HSE06's vertical levels by 0.4 eV, and formation energies in both HSE06 and r²SCAN by 0.2, apart from two sites in Si₃N₄. Where we compared them, HSE06's gaps of such cells lay from about 1.5 eV under measured ones (SiO₂ and AlN) to about 1 over (Nb₂O₅), so whether a level near an edge is in a real film's gap isn't settled.", "check_against_measurements": "In HSE06, eleven vertical levels in amorphous oxides were 0.9 eV from measured absorption, photoemission and detrapping energies (root mean square), which misses our bar of 0.6, though an absorption also has the attraction that these leave out. The error in a change was 1.2 eV, against 2.1 for predicting none. HSE06's thermodynamic levels in two silicate glasses failed against redox potentials in melts: under 80% of pairs were in order, and changes were worse than predicting none. A melt compensates each charge and these cells don't, and the errors follow the defect's charge, by about 1 eV for each unit.", "definitions": "A level is the Fermi level at which two relaxed charges are equal in energy, whatever barrier lies between them. A vertical level keeps the atoms of its first charge, and has no attraction between electron and hole. Each method's edges are its own highest filled and lowest empty levels of the same cell with nothing added. They can be tail states, and they and the film's own traps can lie on the miscoordinated atoms that a fast quench leaves. U is the level at which a charge gains an electron less that at which it loses one. It is given only at sites where every carrier is on or beside the defect, and the spin on the Ni changes in both steps with no bond between anions made or broken, so its mean needn't be the difference of the mean levels. A carrier counts as spread if under about half of it lies in a sphere of 15 atoms' volume. So small a cell can't hold a shallow, hydrogen-like state. A state with no unpaired electron is spin-restricted. Each method has its own state of each charge, which is the lowest that it found, except that one with a spread carrier has to be 0.7 eV lower to count, and one with a carrier trapped elsewhere 0.5 eV. Charges that weren't tried can be lower, as the film itself can trap further carriers. A bond is any contact within 0.45 Å of the covalent radii's sum that no third atom bridges at over 80°. Formation energies have the Fermi level at the method's own valence edge, and exchange atoms with fcc Ni and Si. They leave out what the glass itself gained, where undoing the defect shows a gain. If the Ni held all the change, its formal valence would be the charge plus 4. An atom's spin or share is that in its Voronoi cell.", "charges_tried": ["+1", "0", "−1", "−2", "−3"], "site": "2 of 6", "place_angstrom": [7.47, 3.69, 5.36], "bonds_of_the_Si_that_was_there_in_r2scan": "O at 1.60, O at 1.61, O at 1.65, O at 1.66 Å", "the_host_cells_atoms_by_number_of_bonds_in_r2scan": {"Hf": {"5": 3, "6": 8, "7": 5, "8": 2}, "O": {"2": 35, "3": 32, "4": 5}, "Si": {"4": 18}}, "structure_before_relaxing_made_from_the_r2scan_host": {"lattice_angstrom": [[11.216, -0.168, -0.146], [-0.168, 11.274, -0.493], [-0.139, -0.49, 11.715]], "positions_angstrom": {"Hf1": [1.93, 1.25, 8.39], "Hf2": [2.91, 9.06, 1.54], "Hf3": [10.09, 8.39, 4.92], "Hf4": [0.16, 4.84, 1.02], "Hf5": [9.53, 5.81, 10.0], "Hf6": [2.87, 10.13, 9.76], "Hf7": [6.29, 4.38, 2.33], "Hf8": [3.73, 6.86, 9.02], "Hf9": [10.75, 9.46, 1.72], "Hf10": [5.75, 0.67, 1.84], "Hf11": [1.45, 8.65, 7.02], "Hf12": [9.83, 2.53, 3.53], "Hf13": [9.43, 9.12, 8.58], "Hf14": [6.83, 5.53, 8.17], "Hf15": [1.08, 7.36, 10.75], "Hf16": [6.08, 7.21, 0.32], "Hf17": [0.97, 0.13, 5.03], "Hf18": [6.47, 8.53, 9.3], "O19": [9.74, 5.62, 2.14], "O20": [7.27, 0.01, 6.18], "O21": [1.06, 9.47, 5.3], "O22": [1.35, 10.7, 2.19], "O23": [5.61, 6.73, 10.04], "O24": [9.31, 8.12, 2.23], "O25": [11.22, 6.27, -0.28], "O26": [7.49, 9.39, 7.6], "O27": [4.58, 8.04, 1.12], "O28": [2.6, 1.83, 1.89], "O29": [9.45, 2.21, 8.17], "O30": [4.78, 4.81, 3.42], "O31": [7.71, 4.03, 3.76], "O32": [6.89, 4.81, 6.34], "O33": [3.09, 2.79, 7.92], "O34": [0.94, 1.02, 6.74], "O35": [7.64, 3.45, 0.33], "O36": [2.51, 5.75, 4.5], "O37": [10.19, -0.3, 8.95], "O38": [7.93, 9.89, 9.94], "O39": [8.47, 1.25, 4.09], "O40": [7.17, 4.47, 9.86], "O41": [9.7, 3.88, 11.03], "O42": [3.83, 0.64, 9.33], "O43": [7.16, 6.43, 2.04], "O44": [5.62, 9.14, 5.75], "O45": [0.48, 1.97, 9.48], "O46": [6.55, 2.37, 5.43], "O47": [9.89, 2.95, 1.48], "O48": [4.76, 4.96, 8.35], "O49": [11.25, 4.01, 7.08], "O50": [0.69, 6.78, 6.68], "O51": [2.0, 0.77, -0.49], "O52": [8.05, 7.11, 8.97], "O53": [5.71, 2.35, 10.27], "O54": [11.26, 1.35, 3.76], "O55": [1.95, -0.84, 8.53], "O56": [7.51, 0.28, 1.08], "O57": [3.42, 7.96, 6.87], "O58": [9.55, 10.2, 0.39], "O59": [0.28, 7.05, 3.86], "O60": [8.51, 6.8, -0.02], "O61": [8.97, 4.82, 8.13], "O62": [2.76, 0.8, 4.42], "O63": [4.92, 6.66, 5.15], "O64": [4.0, 4.26, 5.93], "O65": [10.4, 7.92, 9.88], "O66": [4.52, 8.95, 9.31], "O67": [2.79, 6.28, 10.58], "O68": [2.41, 8.95, 11.32], "O69": [0.91, 8.43, 1.08], "O70": [9.02, 3.35, 5.86], "O71": [3.8, 10.9, 1.83], "O72": [0.2, 5.91, 9.16], "O73": [5.77, 7.29, 7.58], "O74": [6.1, 0.27, 3.76], "O75": [1.98, 8.13, 9.0], "O76": [10.45, 9.96, 3.64], "O77": [1.57, 5.7, 2.08], "O78": [9.32, 1.36, 10.7], "O79": [4.89, 0.57, -0.14], "O80": [2.42, 5.34, 7.86], "O81": [9.3, 6.49, 4.73], "O82": [10.82, 4.25, 3.93], "O83": [3.54, 2.85, -0.38], "O84": [6.97, 9.04, -0.13], "O85": [8.25, 8.99, 5.14], "O86": [5.72, 2.57, 1.97], "O87": [-0.79, 8.85, 7.06], "O88": [5.74, 5.06, 0.31], "O89": [2.63, 7.98, 3.17], "O90": [1.11, 3.29, 0.37], "Si91": [7.08, 0.92, 4.85], "Si92": [2.23, 2.15, 0.32], "Si93": [10.29, 5.73, 3.76], "Si94": [9.19, 3.06, 0.0], "Si95": [4.91, 7.8, 6.26], "Si96": [8.21, -0.95, 0.35], "Si97": [8.7, 6.79, 1.59], "Si98": [3.6, 4.21, 7.48], "Si99": [6.42, 3.61, 10.97], "Si100": [4.05, 5.35, 4.75], "Si101": [7.13, 9.71, 6.02], "Si102": [10.17, 1.27, 9.29], "Si103": [1.81, 6.64, 3.36], "Si104": [4.61, 1.87, -1.09], "Si105": [2.7, 0.56, 2.85], "Si106": [0.77, 5.55, 7.69], "Si107": [9.69, 3.58, 7.34], "Ni108": [7.47, 3.69, 5.36]}}, "gap_in_hse06_ev": 6.01, "gap_in_r2scan_ev": 4.84, "levels": [{"charges": "+1/0", "above_valence_edge_in_hse06_ev": 0.96, "below_conduction_edge_in_hse06_ev": 5.05, "above_valence_edge_in_r2scan_ev": 0.03, "notes_on_hse06": ["Here the spin changes on the atoms beside the Ni, and hardly on the Ni itself."]}, {"charges": "0/−1", "above_valence_edge_in_hse06_ev": 0.96, "below_conduction_edge_in_hse06_ev": 5.05, "above_valence_edge_in_r2scan_ev": 0.72, "notes_on_hse06": ["Here the spin changes on the atoms beside the Ni, and hardly on the Ni itself."]}, {"charges": "−1/−2", "above_valence_edge_in_hse06_ev": 3.0, "below_conduction_edge_in_hse06_ev": 3.01, "above_valence_edge_in_r2scan_ev": 2.49}, {"charges": "−2/−3", "above_valence_edge_in_hse06_ev": 5.2, "below_conduction_edge_in_hse06_ev": 0.81, "above_valence_edge_in_r2scan_ev": 4.28}], "vertical_levels": [{"from_charge": "+1", "to_charge": "0", "above_valence_edge_in_hse06_ev": 2.89, "below_conduction_edge_in_hse06_ev": 3.12}, {"from_charge": "0", "to_charge": "−1", "above_valence_edge_in_hse06_ev": 2.16, "below_conduction_edge_in_hse06_ev": 3.85}, {"from_charge": "−1", "to_charge": "0", "above_valence_edge_in_hse06_ev": 0.05, "below_conduction_edge_in_hse06_ev": 5.96}, {"from_charge": "−1", "to_charge": "−2", "above_valence_edge_in_hse06_ev": 4.22, "below_conduction_edge_in_hse06_ev": 1.79}, {"from_charge": "−2", "to_charge": "−1", "above_valence_edge_in_hse06_ev": 1.69, "below_conduction_edge_in_hse06_ev": 4.32}, {"from_charge": "−3", "to_charge": "−2", "above_valence_edge_in_hse06_ev": 3.64, "below_conduction_edge_in_hse06_ev": 2.37}], "u_by_charge_in_hse06_ev": {"−2": 2.2}, "states_in_hse06": [{"charge": "+1", "unpaired_electrons": 3, "carriers": "on or beside the defect", "lowest_of_the_charges_tried_at_fermi_levels": "below 0.96 eV", "formation_energy_in_r2scan_ev": 8.15, "correction_included_in_hse06_ev": 0.14, "bonds_of_the_added_Ni": "O at 1.74, O at 1.83, O at 1.92, O at 1.94 Å", "new_bonds_between_anions": ["O32–O61 at 1.46 Å"], "atoms_with_most_spin": [{"atom": "Ni108", "spin": 2.04}, {"atom": "O46", "spin": 0.47, "from_the_added_atom_angstrom": 1.7, "bonds": "Si at 1.67, Ni at 1.74 Å"}, {"atom": "O31", "spin": 0.22, "from_the_added_atom_angstrom": 1.8, "bonds": "Ni at 1.83, Hf at 1.97, Hf at 2.41 Å"}, {"atom": "O70", "spin": 0.11, "from_the_added_atom_angstrom": 1.9, "bonds": "Si at 1.60, Ni at 1.94, Hf at 2.19 Å"}], "other_minima": [{"uncorrected_energy_over_this_in_hse06_ev": 0.07, "unpaired_electrons": 5, "carriers": "some trapped elsewhere in the film"}, {"uncorrected_energy_over_this_in_hse06_ev": 0.24, "unpaired_electrons": 3, "carriers": "some trapped elsewhere in the film"}, {"uncorrected_energy_over_this_in_hse06_ev": 0.24, "unpaired_electrons": 1, "carriers": "some trapped elsewhere in the film"}, {"uncorrected_energy_over_this_in_hse06_ev": 0.53, "unpaired_electrons": 3}, {"uncorrected_energy_over_this_in_hse06_ev": 0.63, "unpaired_electrons": 1}], "unpaired_electrons_tried_in_either_method": [1, 3, 5], "starts": {"HSE06": 12, "r²SCAN": 27}, "largest_force_ev_per_angstrom": 0.011, "relaxed_positions_of_atoms_that_moved_over_0.15_angstrom": {"Hf1": [1.87, 1.27, 8.54], "Hf3": [10.01, 8.01, 5.0], "Hf5": [9.54, 5.92, 10.18], "Hf7": [6.32, 4.26, 2.24], "Hf9": [10.74, 9.51, 1.99], "Hf12": [9.82, 2.31, 3.39], "Hf13": [9.52, 9.24, 8.52], "Hf14": [6.67, 5.54, 8.34], "Hf15": [1.07, 7.56, 10.86], "Hf17": [1.11, 0.12, 5.17], "O20": [7.5, -0.29, 5.92], "O21": [1.78, 9.71, 5.41], "O22": [1.39, 10.66, 2.35], "O24": [9.32, 8.07, 2.53], "O28": [2.36, 1.8, 1.77], "O29": [9.37, 2.27, 7.96], "O30": [5.04, 4.63, 3.65], "O31": [7.88, 3.76, 3.32], "O32": [7.22, 4.4, 6.67], "O33": [3.0, 2.84, 8.08], "O36": [2.63, 5.63, 4.37], "O38": [8.09, 9.76, 9.97], "O39": [8.4, 0.98, 3.71], "O45": [0.34, 2.17, 9.4], "O46": [6.4, 1.94, 5.11], "O47": [9.98, 2.82, 1.33], "O48": [4.6, 5.04, 8.4], "O49": [11.12, 4.07, 6.75], "O50": [0.58, 6.88, 6.59], "O51": [1.98, 0.96, -0.77], "O54": [11.11, 0.97, 3.71], "O56": [7.5, 0.34, 0.88], "O57": [3.43, 7.83, 7.0], "O58": [9.46, 10.1, 0.63], "O59": [0.33, 6.86, 3.86], "O60": [8.52, 6.98, 0.13], "O61": [8.53, 4.67, 7.26], "O62": [2.7, 1.06, 4.37], "O67": [2.69, 6.39, 10.66], "O68": [2.36, 9.12, 11.4], "O69": [0.85, 8.53, 1.17], "O70": [9.2, 2.93, 5.4], "O72": [-0.33, 5.78, 8.87], "O74": [6.17, -0.22, 3.54], "O76": [10.7, 9.63, 4.0], "O77": [1.66, 5.74, 1.95], "O78": [9.16, 1.52, 10.5], "O80": [2.19, 5.35, 7.88], "O81": [9.38, 6.06, 4.73], "O82": [11.01, 4.04, 3.49], "O85": [8.15, 8.49, 5.27], "O87": [-0.69, 8.97, 6.97], "O90": [1.18, 3.43, 0.19], "Si91": [7.13, 0.54, 4.57], "Si93": [10.39, 5.49, 3.64], "Si97": [8.68, 6.83, 1.74], "Si98": [3.41, 4.26, 7.56], "Si101": [7.16, 9.5, 6.01], "Si102": [10.09, 1.4, 9.15], "Si106": [0.56, 5.59, 7.55], "Si107": [9.67, 3.39, 6.86], "Ni108": [7.35, 3.4, 5.04]}}, {"charge": "0", "unpaired_electrons": 4, "carriers": "on or beside the defect", "lowest_of_the_charges_tried_at_fermi_levels": "above 0.96 eV and below 0.96 eV", "formation_energy_in_r2scan_ev": 8.17, "bonds_of_the_added_Ni": "O at 1.74, O at 1.77, O at 1.84, O at 1.89 Å", "atoms_with_most_spin": [{"atom": "Ni108", "spin": 2.12}, {"atom": "O32", "spin": 0.88, "from_the_added_atom_angstrom": 1.8, "bonds": "Ni at 1.77, Hf at 2.06 Å"}, {"atom": "O46", "spin": 0.45, "from_the_added_atom_angstrom": 1.7, "bonds": "Si at 1.67, Ni at 1.74 Å"}, {"atom": "O31", "spin": 0.22, "from_the_added_atom_angstrom": 1.8, "bonds": "Ni at 1.84, Hf at 1.99, Hf at 2.36 Å"}], "other_minima": [{"uncorrected_energy_over_this_in_hse06_ev": 0.03, "unpaired_electrons": 2}, {"uncorrected_energy_over_this_in_hse06_ev": 0.07, "unpaired_electrons": 4}, {"uncorrected_energy_over_this_in_hse06_ev": 0.29, "unpaired_electrons": 2}, {"uncorrected_energy_over_this_in_hse06_ev": 0.36, "unpaired_electrons": 0}, {"uncorrected_energy_over_this_in_hse06_ev": 0.69, "unpaired_electrons": 2}], "unpaired_electrons_tried_in_either_method": [0, 2, 4], "starts": {"HSE06": 6, "r²SCAN": 21}, "largest_force_ev_per_angstrom": 0.033, "relaxed_positions_of_atoms_that_moved_over_0.15_angstrom": {"Hf14": [6.82, 5.57, 8.32], "O31": [7.82, 3.93, 3.48], "O46": [6.31, 2.22, 5.35], "O70": [9.13, 3.31, 5.76], "O74": [6.11, 0.1, 3.71], "Ni108": [7.35, 3.61, 5.23]}}, {"charge": "−1", "unpaired_electrons": 3, "carriers": "on or beside the defect", "lowest_of_the_charges_tried_at_fermi_levels": "above 0.96 eV and below 3.00 eV", "formation_energy_in_r2scan_ev": 8.89, "correction_included_in_hse06_ev": 0.13, "bonds_of_the_added_Ni": "O at 1.76, O at 1.77, O at 1.88, O at 1.91 Å", "atoms_with_most_spin": [{"atom": "Ni108", "spin": 2.12}, {"atom": "O46", "spin": 0.31, "from_the_added_atom_angstrom": 1.8, "bonds": "Si at 1.63, Ni at 1.77 Å"}, {"atom": "O32", "spin": 0.21, "from_the_added_atom_angstrom": 1.8, "bonds": "Ni at 1.76, Hf at 1.88 Å"}, {"atom": "O31", "spin": 0.16, "from_the_added_atom_angstrom": 1.9, "bonds": "Ni at 1.88, Hf at 1.97, Hf at 2.30 Å"}], "other_minima": [{"uncorrected_energy_over_this_in_hse06_ev": 0.22, "unpaired_electrons": 1}, {"uncorrected_energy_over_this_in_hse06_ev": 0.52, "unpaired_electrons": 1}], "unpaired_electrons_tried_in_either_method": [1, 3], "starts": {"HSE06": 3, "r²SCAN": 19}, "largest_force_ev_per_angstrom": 0.031, "relaxed_positions_of_atoms_that_moved_over_0.15_angstrom": {"Hf12": [9.74, 2.6, 3.64], "O31": [7.87, 3.92, 3.47], "O46": [6.3, 2.21, 5.29], "O70": [9.17, 3.3, 5.76], "O74": [6.14, 0.06, 3.69], "O82": [10.91, 4.28, 3.79], "Ni108": [7.35, 3.63, 5.25]}}, {"charge": "−2", "unpaired_electrons": 2, "carriers": "on or beside the defect", "lowest_of_the_charges_tried_at_fermi_levels": "above 3.00 eV and below 5.20 eV", "formation_energy_in_r2scan_ev": 11.38, "correction_included_in_hse06_ev": 0.64, "bonds_of_the_added_Ni": "O at 1.83, O at 1.88, O at 2.00, O at 2.00 Å", "atoms_with_most_spin": [{"atom": "Ni108", "spin": 1.74}], "unpaired_electrons_tried_in_either_method": [0, 2], "starts": {"HSE06": 1, "r²SCAN": 17}, "largest_force_ev_per_angstrom": 0.034, "relaxed_positions_of_atoms_that_moved_over_0.15_angstrom": {"Hf3": [9.82, 8.26, 4.85], "Hf5": [9.42, 5.64, 10.02], "Hf7": [6.38, 4.21, 2.3], "Hf12": [9.75, 2.51, 3.69], "O21": [1.6, 9.66, 5.36], "O24": [9.3, 8.1, 2.41], "O28": [2.47, 1.8, 1.76], "O30": [5.03, 4.7, 3.61], "O31": [7.99, 3.75, 3.25], "O32": [6.7, 4.75, 6.54], "O33": [3.05, 2.83, 8.07], "O36": [2.64, 5.68, 4.35], "O37": [10.13, -0.23, 8.81], "O39": [8.49, 1.05, 4.06], "O40": [7.3, 4.48, 9.95], "O44": [5.47, 9.17, 5.86], "O46": [6.29, 2.18, 5.06], "O48": [4.68, 4.99, 8.5], "O51": [2.01, 0.93, -0.74], "O54": [11.19, 1.24, 3.85], "O56": [7.53, 0.35, 0.92], "O57": [3.4, 7.83, 6.99], "O58": [9.51, 10.16, 0.53], "O62": [2.76, 0.95, 4.33], "O64": [3.89, 4.32, 6.05], "O65": [10.57, 8.29, 9.81], "O67": [2.72, 6.39, 10.68], "O68": [2.3, 9.08, 11.33], "O70": [9.21, 3.3, 5.68], "O72": [0.05, 6.05, 9.15], "O74": [6.24, -0.06, 3.59], "O76": [10.62, 9.8, 3.83], "O80": [2.34, 5.36, 8.02], "O81": [9.32, 6.3, 4.68], "O82": [11.0, 4.19, 3.71], "O85": [8.01, 8.82, 5.13], "O86": [5.61, 2.46, 1.91], "O87": [-0.79, 8.91, 6.87], "O90": [1.21, 3.42, 0.22], "Si91": [7.02, 0.82, 4.71], "Si98": [3.52, 4.25, 7.61], "Ni108": [7.33, 3.73, 5.15]}}, {"charge": "−3", "unpaired_electrons": 1, "carriers": "on or beside the defect", "lowest_of_the_charges_tried_at_fermi_levels": "above 5.20 eV", "formation_energy_in_r2scan_ev": 15.66, "correction_included_in_hse06_ev": 1.25, "bonds_of_the_added_Ni": "O at 1.84, O at 1.99, O at 2.09, O at 2.16 Å", "atoms_with_most_spin": [{"atom": "Ni108", "spin": 0.97}], "other_minima": [{"uncorrected_energy_over_this_in_hse06_ev": 0.25, "unpaired_electrons": 1}, {"uncorrected_energy_over_this_in_hse06_ev": 0.86, "unpaired_electrons": 3, "carriers": "some trapped elsewhere in the film"}], "unpaired_electrons_tried_in_either_method": [1, 3], "starts": {"HSE06": 3, "r²SCAN": 15}, "largest_force_ev_per_angstrom": 0.025, "relaxed_positions_of_atoms_that_moved_over_0.15_angstrom": {"Hf1": [1.92, 1.24, 8.54], "Hf3": [9.8, 8.33, 4.78], "Hf5": [9.39, 5.57, 10.08], "Hf7": [6.16, 3.47, 2.98], "Hf10": [5.86, 0.21, 1.58], "Hf12": [9.78, 2.54, 3.82], "Hf13": [9.49, 9.16, 8.42], "Hf15": [0.95, 7.45, 10.72], "Hf17": [1.16, 0.19, 5.1], "O20": [6.95, 0.02, 6.04], "O21": [1.67, 9.66, 5.36], "O24": [9.39, 8.18, 2.42], "O28": [2.49, 1.76, 1.73], "O30": [4.63, 4.56, 3.55], "O31": [8.08, 3.69, 3.29], "O32": [6.66, 4.41, 6.7], "O33": [3.04, 2.83, 8.15], "O34": [1.11, 1.09, 6.8], "O35": [7.67, 3.29, 0.38], "O37": [10.12, -0.24, 8.76], "O38": [8.08, 9.76, 9.88], "O39": [8.55, 0.99, 4.14], "O40": [7.33, 4.47, 10.01], "O43": [7.16, 6.83, 2.13], "O44": [5.46, 9.08, 5.78], "O46": [6.21, 2.13, 4.51], "O47": [10.06, 2.88, 1.46], "O48": [4.67, 4.99, 8.53], "O49": [11.29, 4.03, 7.28], "O51": [2.03, 0.94, -0.78], "O56": [7.68, 0.4, 0.81], "O57": [3.44, 7.76, 6.97], "O62": [2.86, 0.94, 4.3], "O64": [3.79, 4.3, 6.1], "O65": [10.67, 8.41, 9.74], "O67": [2.72, 6.42, 10.73], "O68": [2.29, 9.09, 11.31], "O70": [9.41, 3.22, 5.76], "O72": [0.02, 6.09, 9.2], "O74": [6.39, -0.28, 3.43], "O76": [10.69, 9.85, 3.82], "O79": [4.91, 0.43, -0.33], "O80": [2.33, 5.37, 8.11], "O81": [9.25, 6.36, 4.68], "O82": [10.96, 4.27, 3.68], "O84": [6.9, 9.18, -0.11], "O85": [8.03, 9.02, 5.08], "O86": [5.53, 2.05, 1.81], "O87": [-0.76, 8.9, 6.8], "O90": [1.26, 3.45, 0.25], "Si91": [7.03, 0.7, 4.54], "Si92": [2.28, 2.23, 0.19], "Si94": [9.22, 2.92, 0.09], "Si97": [8.68, 6.94, 1.66], "Si98": [3.5, 4.25, 7.68], "Si99": [6.51, 3.58, 11.1], "Si101": [6.93, 9.75, 5.99], "Ni108": [7.39, 3.73, 5.15]}}]}